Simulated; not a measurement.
{"formula": "RbBa2(N3)5", "space_group": "P2/c", "property": "orbital make-up of the electronic states", "method": {"name": "r²SCAN, with Löwdin's projections of the states", "program": "our DFT code", "known_error": "In our tests on 61 crystals, our DFT code and VASP agreed within 0.05 eV on a centre and 1 point on a share nine times in ten, but another choice of orbitals often changes a share by 10 to 60% of itself, and typically moves a centre by 0.1 eV, or by 0.3 for an early metal's d and 0.7 for a metal's p."}, "notes": ["Our DFT code projects the states on free atoms' orbitals, made orthogonal by Löwdin's method, and our own script averages over energy, so counts and shares are approximate.", "A shell's centre is the mean energy of the middle 80% of its filled states, over all its element's atoms, and its marks are the means around their 10% and 90% points. Its count includes its share of the bonds, so a formally empty shell has one too.", "What a shell has below the lowest energy that is counted, as in the 2s bands of N, O and F, is left out, so its count can be short.", "Energies are from the valence-band top, and states are counted down to −12 eV, or −17 for Rb 4p and Ba 5p. A shell may have gaps between its marks, so its centre is a mean and needn't be a level. Weight in a distant band can pull a mark far out, and the centre too.", "The shares of the highest filled and the lowest empty state are means over any states that are degenerate with them. Those within 0.3 eV can differ, since a flatter band nearby can outweigh that state.", "The rest of the states lies in shells that aren't named, such as most elements' outer s, or in no orbital, as between the atoms. Most metals' empty p shells aren't projected on, so their neighbours' counts and shares take in part of that weight.", "The empty d shell of Ba is projected on for the shares, and not for the counts.", "The d shell of Ba is wide enough to take in part of the neighbours' states, so its weight in the filled states can be too high.", "These states are calculated without spin–orbit coupling, which would split Ba 5p and Rb 4p.", "The remaining notes are on the crystal's structure and ground state.", "r²SCAN makes azides too stable beside N₂. So an azide can seem stable though the real one would release energy by giving off N₂.", "The gap in r²SCAN is typically 20 to 30% too narrow, by our tests."], "values": {"filled_shells": {"Rb 4p": {"electrons_per_atom": 6.0, "centre_eV": -9.75, "lower_mark_eV": -9.9, "upper_mark_eV": -9.2}, "Ba 5p": {"electrons_per_atom": 6.0, "centre_eV": -11.31, "lower_mark_eV": -11.5, "upper_mark_eV": -9.9}, "N 2p": {"electrons_per_atom": 3.3, "centre_eV": -4.13, "lower_mark_eV": -7.1, "upper_mark_eV": -0.3}}, "shares_within_0.3_eV_of_the_valence_band_top_percent": {"N 2p": 97, "Ba 5d": 2, "the rest": 2}, "shares_within_0.3_eV_of_the_conduction_band_bottom_percent": {"N 2p": 59, "Ba 5d": 33, "the rest": 8}, "shares_of_the_highest_filled_state_percent": {"N 2p": 98, "the rest": 1}, "shares_of_the_lowest_empty_state_percent": {"N 2p": 56, "Ba 5d": 35, "the rest": 9}}, "structure": {"cell": {"a": 8.705, "b": 5.642, "c": 14.606, "beta": 126.47}, "sites": [["Rb", "2e", 0, 0.0785, 0.25], ["Ba", "4g", 0.3126, 0.4974, 0.0502], ["N", "2a", 0, 0, 0], ["N", "2d", 0.5, 0, 0], ["N", "2f", 0.5, 0.0046, 0.25], ["N", "2f", 0.5, 0.2122, 0.25], ["N", "2f", 0.5, 0.7968, 0.25], ["N", "4g", 0.0889, 0.4937, 0.1365], ["N", "4g", 0.1336, 0.0037, 0.9985], ["N", "4g", 0.1626, 0.4398, 0.7305], ["N", "4g", 0.2353, 0.3751, 0.8239], ["N", "4g", 0.4277, 0.1733, 0.4468]], "relaxed_in": "r²SCAN", "starting_structure": "a measured one from the Crystallography Open Database"}, "ground_state": {"method": "r²SCAN", "program": "our DFT code", "energy_above_hull_meV_per_atom": 49, "magnetic_order": "none"}, "notes_on_the_results": {"notes": ["The highest energy at which Rb 4p holds most of the states is −9.64 eV, and the next band begins 2.20 eV above that. The highest energy at which Ba 5p holds most of the states is −11.09 eV, and the next band begins 1.20 eV above that."]}, "run_times": {"this_property": ["Our DFT code, r²SCAN single point with density of states, 2 runs (36 atoms, 45 k-points, 350-point k-mesh for the density of states): 57 to 72 s each on 16 vCPUs (AMD EPYC).", "Of these, the runs added for the analysis of the shells (methods run: r²SCAN) used 19 vCPU-minutes.", "Of these, the runs added for the analysis of the band edges (methods run: r²SCAN) used 15 vCPU-minutes.", "A calculation may also rest on runs that weren't added for it."]}}